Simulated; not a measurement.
{"material": "amorphous Ti₄₈La₃₂Nb₂₀ oxide", "nominal_atomic_percent": {"La": 10.88, "Nb": 6.8, "O": 65.99, "Ti": 16.33}, "how_its_cells_were_made": "The learned potential PET-MAD-S 1.6 cooled 6 melts of about 102 atoms (starting temperature 3300 to 4100 K) at 72 to 91 K/ps, with its pressure corrected to DFT's, to 45% of their starting temperature, and then to 300 K in a few ps. VASP, in r²SCAN+rVV10 without spin, then relaxed each glass's atoms and volume at 0 K. Springs kept the hot anions from pairing. So fast a quench leaves more disorder than a real glass has, and the composition may really crystallise or unmix.", "cell": "Number 6 of 6. One cell's values scatter about the glass's.", "atoms_in_the_cell": {"La": 11, "Nb": 7, "O": 66, "Ti": 16}, "structure": {"method": "A learned potential's quench, last relaxed in r²SCAN+rVV10 by our DFT code.", "cubic_cell_side_angstrom": 10.946, "positions_angstrom": {"La": [[7.86, 2.18, 0.16], [8.34, 8.23, 3.74], [4.14, 2.96, 1.53], [5.07, 10.63, 10.77], [10.51, 5.81, 1.51], [0.08, 8.42, 9.27], [6.77, 0.07, 7.2], [1.37, 3.22, 4.72], [8.44, 2.9, 4.07], [1.15, 4.5, 9.08], [2.32, 9.71, 5.7]], "Nb": [[9.97, 10.69, 5.3], [5.66, 3.15, 8.72], [4.74, 1.26, 4.93], [3.11, 6.6, 0.02], [10.64, 1.11, 8.06], [0.12, 6.81, 5.97], [7.73, 8.58, 0.18]], "O": [[1.84, 8.83, 7.83], [4.38, 6.17, 5.26], [6.89, 6.61, 0.25], [4.32, 10.29, 8.46], [9.04, 7.24, 10.22], [5.24, 4.92, 7.48], [2.62, 4.04, 6.91], [3.02, 1.1, 0.34], [2.75, 5.06, 3.52], [5.72, 1.58, 0.85], [4.12, 7.74, 7.09], [0.79, 7.08, 3.03], [10.64, 3.79, 2.84], [3.67, 9.83, 1.73], [10.33, 1.54, 4.61], [4.16, 3.11, 4.21], [8.76, 4.4, 6.04], [0.47, 0.08, 6.67], [4.24, 7.91, 10.16], [10.93, 2.98, 7.35], [1.97, 7.16, 5.53], [6.03, 8.59, 3.89], [1.7, 1.52, 8.7], [9.46, 8.64, 1.35], [6.23, 8.86, 1.37], [0.2, 5.18, 5.22], [8.25, 10.62, 0.54], [1.22, 6.63, 10.77], [6.49, 4.17, 10.04], [3.64, 8.37, 4.09], [3.49, 7.16, 1.85], [9.54, 4.75, 8.97], [6.42, 4.29, 4.87], [2.72, 1.42, 5.87], [10.9, 8.96, 5.28], [2.93, 6.1, 8.77], [4.89, 2.06, 6.97], [6.32, 1.46, 9.21], [9.53, 1.6, 1.75], [7.24, 3.38, 7.53], [9.15, 8.86, 7.96], [0.27, 6.48, 7.78], [8.63, 4.73, 0.42], [8.35, 6.01, 2.76], [3.82, 3.03, 9.12], [4.05, 0.84, 3.22], [8.3, 9.78, 5.54], [10.8, 10.88, 9.56], [6.39, 8.77, 6.94], [0.47, 3.56, 0.25], [6.58, 1.42, 4.9], [4.73, 10.46, 5.63], [9.21, 2.08, 9.01], [9.42, 10.37, 3.33], [0.69, 0.25, 1.1], [9.1, 0.84, 6.84], [6.8, 6.8, 5.58], [2.23, 9.62, 10.19], [1.89, 2.19, 2.53], [9.19, 7.15, 5.72], [3.43, 4.85, 0.18], [6.99, 9.32, 9.68], [1.51, 10.57, 3.64], [5.38, 5.22, 2.42], [7.59, 6.27, 8.04], [7.25, 3.44, 2.16]], "Ti": [[3.08, 2.3, 7.46], [2.42, 0.27, 2.35], [1.66, 0.33, 10.32], [5.36, 7.97, 5.54], [7.05, 5.03, 6.39], [4.76, 4.81, 4.08], [9.78, 10.57, 1.59], [0.23, 2.5, 1.67], [4.63, 8.55, 2.5], [8.03, 7.87, 7.06], [8.0, 5.75, 9.87], [2.4, 6.82, 3.69], [3.7, 5.81, 7.14], [7.18, 5.21, 1.68], [9.16, 3.54, 7.74], [3.49, 8.74, 8.61]]}}, "density": {"method": "The volume that VASP's r²SCAN+rVV10 gave after the learned potential's quench.", "known_error": "It was 4% from the measured density (root mean square) in 45 oxide glasses and dense films.", "g_per_cm3": 5.07}, "thermal_conductivity": {"method": "Calculated by the harmonic theory of Allen and Feldman, in r²SCAN+rVV10 without spin, by our plane-wave PAW DFT code. That relaxed the cell's atoms again at its volume, to 0.003 eV/Å, and found its force constants by perturbation theory, at 500 eV and Γ. They were interpolated to 4×4×4 wavevectors, with the long-ranged forces of the Born charges. A mode's diffusivity sums its couplings to the others by the heat flux, and we gave that sum's delta function a Gaussian's standard deviation of 1.1 meV, which is four spacings of the lower half of the modes. The modes have Bose–Einstein statistics, and the structure is frozen at every temperature. Anharmonicity, the long free paths of sound waves, any electrons' heat and a film's interfaces are left out.", "known_error": "It usually reads low, and it failed its check on films. For about 55 bulk oxide glasses at room temperature, it gave a median 0.8 of the measured value, and 0.65 to 1.1 for eight in ten. About a quarter of those were measured as diffusivities, which we multiplied by our own heat capacities. For 19 oxide and nitride films the median was 0.8 too, but that range was 0.5 to 1.6, and it predicted the changes between one laboratory's films no better than assuming none. In–Zn and In–Ga–Zn oxides read 0.45 to 0.75, and no oxide of Hf or Zr could be checked. Other temperatures are nearly unchecked, and the cold values can be much lower still, as Si₃N₄'s was at 100 K.", "cautions": ["Some of these results are doubtful; see the notes after them."], "at_300_k_w_per_m_k": 0.849, "along_x_y_and_z_at_300_k_w_per_m_k": [0.824, 0.843, 0.881], "by_temperature_w_per_m_k": {"100 K": 0.428, "150 K": 0.588, "200 K": 0.705, "250 K": 0.789, "300 K": 0.849, "400 K": 0.926, "500 K": 0.969, "600 K": 0.995}, "notes_on_the_results": {"cautions": ["In this cell, some interpolated modes away from Γ are imaginary, and are left out."]}}, "dielectric_response": {"method": "Perturbation theory in r²SCAN+rVV10 by our DFT code, on a shifted 2×2×2 mesh, with the ions' part from the harmonic modes at Γ. One soft mode can dominate that part in a cell.", "known_error": "These weren't themselves checked against measurements. In 356 oxide cells both constants were a median 2% above those of a method in VASP, whose static constant erred by about 25% against measured oxides. That one was 1.6 to 1.8 times too high for five of nine films with much La or Zr, and only 0.4 to 0.6 of the four highest measured constants, those of Nb₂O₅, SrTa₂O₆, LaLuO₃ and a bismuth borate.", "electronic_dielectric_constant": 4.8, "static_dielectric_constant": 24.6, "mean_born_charges_e": {"La": 4.49, "Nb": 5.73, "O": -2.51, "Ti": 4.75}}, "run_times": ["r²SCAN+rVV10 relaxation, perturbation theory with a field and Allen–Feldman sums in our DFT code (100 atoms): 577 s on 16 vCPUs (AMD EPYC)."]}